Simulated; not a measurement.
{"formula": "Tm2Cr2C3", "space_group": "C2/m", "property": "phonon-limited electrical resistivity", "method": {"name": "An attempt at harmonic phonons and their coupling to each spin's electrons by linear response in PBEsol, without spin–orbit coupling", "program": "our DFT code", "known_error": "It leaves out magnons and disorder of the spins, and in our tests it gave 0.24 to 0.79 times the measured resistivities of seven magnets that are ordered at 300 K, and Fe's current a polarisation of 21%, against 77% measured in a film (arXiv:2412.20531), but no crystal in those tests has 4f moments."}, "notes": ["It's in PBEsol since we don't run r²SCAN's linear response on magnets.", "The remaining notes are on the crystal's structure and ground state.", "Tm is calculated as trivalent, with its 4f electrons held in the core, so their moment and levels are left out. Its PAW file is pslibrary's, regenerated with an added f projector that was set by agreement with VASP.", "r²SCAN can give a metal moments that are too large, or that the real one lacks, and can choose the wrong order."], "structure": {"cell": {"a": 10.384, "b": 3.335, "c": 5.453, "beta": 106.21}, "sites": [["Tm", "4i", 0.3923, 0, 0.6839], ["Cr", "4i", 0.1551, 0, 0.8857], ["C", "2a", 0, 0, 0], ["C", "4i", 0.2834, 0, 0.2338]], "relaxed_in": "r²SCAN", "starting_structure": "a calculated one from the Materials Project"}, "values": {"resistivity_300K_microohm_cm": null}, "ground_state": {"method": "r²SCAN", "program": "our DFT code", "energy_above_hull_meV_per_atom": 0, "magnetic_order_without_4f_moments": "antiferromagnetic"}, "notes_on_the_results": {"notes": ["No value is given. PBEsol loses its moments, so the response would be of another state than the ground state's. Either state may be the real one."]}, "run_times": {"this_property": ["Our DFT code, PBEsol single point (14 atoms, 60 k-points, spin-polarised): 46 s on 4 vCPUs (Intel Xeon).", "Our DFT code, PBEsol single point, 2 runs (14 atoms, 486 k-points): 20 s and 72 s (spin-polarised) on 16 vCPUs (Intel Xeon).", "Our DFT code, PBEsol relaxation (14 atoms, 216 k-points, 10 steps): 29 s on 16 vCPUs (AMD EPYC).", "Together these used 35 vCPU-minutes."]}}